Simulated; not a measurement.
{"formula": "YFe4Sb2", "space_group": "P4_2/mnm", "property": "Mössbauer parameters", "of": {"nucleus": "121Sb"}, "method": {"name": "r²SCAN", "program": "dft", "known_error": "In our tests its isomer shifts missed 16 measured ones by 0.5 mm/s on average, and its quadrupole couplings missed 83 measured ones of various elements, three of them Sb's, by 10% in the median."}, "notes": ["The parameters are for atoms at rest. Velocities are for the γ ray of 37.13 keV. The coupling is eQVzz, for the ground level's tabulated quadrupole moment Q of −543 mb (Stone, IAEA, INDC(NDS)-0833, 2021).", "The hyperfine field rests on the calculated magnetic order, leaves out its orbital and dipolar parts, and isn't given as a value. At Sb in Pd₂MnSb it was 15% too large (Phys. Rev. C 13, OSTI 7362589).", "The isomer shift is against InSb, from the density at the nucleus by a straight line that is fitted to the measured shifts of 16 sites. In our tests that line put InSb itself at +0.47 mm/s, and not at zero. How well it ranks similar crystals hasn't been tested.", "Spin–orbit coupling is left out, which can move the gradients at and beside Sb. In our tests it moved some heavy elements' by next to nothing, and Bi's in Bi₂Se₃ by over half.", "The gradients are those of the magnetic state, whose order, uneven filling of the orbitals or slight distortion can give a site a gradient or an asymmetry that the structure's symmetry forbids.", "The remaining notes are on the crystal's structure and ground state.", "r²SCAN puts the magnetic metals Cr, Fe and Co too low in energy beside many of their compounds, so one that has been made can seem unstable, most of all where that element is among its competing phases.", "r²SCAN can give a metal moments that are too large, or that the real one lacks, and can choose the wrong order."], "structure": {"cell": {"a": 7.803, "c": 4.071}, "sites": [["Y", "2a", 0, 0, 0], ["Fe", "8i", 0.126, 0.588, 0], ["Sb", "4f", 0.2862, 0.2862, 0]], "relaxed_in": "r²SCAN", "starting_structure": "a guess, made by putting other elements into a structure that a learned potential had relaxed, and scaling its cell"}, "values": {"sites": {"Sb": {"isomer_shift_mm_per_s": 2.36, "quadrupole_coupling_mm_per_s": -4.68, "Vzz_1e21_V_per_m2": 10.7, "asymmetry": 0.3, "Vzz_axis": "at right angles to c", "contact_hyperfine_field_T": null}}}, "ground_state": {"method": "r²SCAN", "program": "dft", "energy_above_hull_meV_per_atom": 214, "magnetic_order": "ferromagnetic"}, "notes_on_the_results": {"notes": ["At Sb the calculation gives a contact hyperfine field of +33.0 T, counted as positive along the crystal's net spin moment.", "By Löwdin's projections, Sb's valence shell holds 1.56 s and 4.04 p electrons, of which the p orbital along the axis of Vzz holds 1.29 electrons, and the two across it 1.37 each on average. These counts move charge from anions to cations, so they compare only between sites with like neighbours, and to about 0.03 electron. In our tests an imbalance of under 0.2 electron followed the gradient poorly. In a few test crystals an s electron was worth about −19 mm/s of shift, and a p electron +1."]}, "run_times": {"this_property": ["r²SCAN single point with electric field gradients, 2 runs (14 atoms, spin-polarised): 57 s (350 k-points) and 2.9 min (704 k-points) on 16 vCPUs (Intel Xeon).", "r²SCAN single point (14 atoms, 384 k-points, spin-polarised): 59 s on 16 vCPUs (Intel Xeon).", "Together these used 77 vCPU-minutes."]}}